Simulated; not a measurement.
{"formula": "PtInGa", "space_group": "P-62m", "property": "electric field gradients and quadrupole couplings", "method": {"name": "r²SCAN", "program": "dft", "known_error": "These runs use's own PAW data, which differ from the ground state's."}, "notes": ["The gradients are for atoms at rest. Vzz is the tensor's principal value of largest size. A coupling is the size of eQVzz/h, for the isotope's tabulated quadrupole moment Q (Stone, IAEA, INDC(NDS)-0833, 2021). A site's number counts its element's sites in the structure's order.", "Spin–orbit coupling is left out, which can move the gradients at and beside Pt and In. In our tests it moved some heavy elements' by next to nothing, and Bi's in Bi₂Se₃ by over half."], "caution": "Some of these results are doubtful; see the notes after them.", "structure": {"cell": {"a": 7.028, "c": 3.789}, "sites": [["Pt", "1a", 0, 0, 0], ["Pt", "2d", "1/3", "2/3", 0.5], ["In", "3f", 0.3948, 0, 0], ["Ga", "3g", 0.7385, 0, 0.5]], "relaxed_in": "r²SCAN", "starting_structure": "a calculated one from the Alexandria database"}, "values": {"sites": {"Pt1": {"Vzz_1e21_V_per_m2": 9.66, "asymmetry": 0.0, "Vzz_axis": "along c"}, "Pt2": {"Vzz_1e21_V_per_m2": 11.2, "asymmetry": 0.0, "Vzz_axis": "along c"}, "In": {"Vzz_1e21_V_per_m2": 1.7, "asymmetry": 0.76, "isotope": "115In", "quadrupole_coupling_size_MHz": 31.7, "highest_NQR_line_MHz": 5.03}, "Ga": {"Vzz_1e21_V_per_m2": -2.64, "asymmetry": 0.81, "isotope": "69Ga", "quadrupole_coupling_size_MHz": 10.9, "highest_NQR_line_MHz": 6.02}}}, "ground_state": {"method": "r²SCAN", "program": "dft", "energy_above_hull_meV_per_atom": 121, "magnetic_order": "none"}, "notes_on_the_results": {"notes": ["By Löwdin's projections in the DFT code, Pt1's d orbitals hold 8.99 electrons, and dxy + dx²−y² − (dxz + dyz)/2 − dz² is +0.04, with z along the axis of Vzz; Pt2's d orbitals hold 9.03 electrons, and dxy + dx²−y² − (dxz + dyz)/2 − dz² is −0.06, with z along the axis of Vzz. These counts move charge from anions to cations, so they compare only between sites with like neighbours, and to about 0.03 electron. A positive imbalance makes Vzz more positive, but uneven p orbitals, which aren't counted, often outweigh it.", "The gradient at Pt1 and Pt2 is what is left of large parts that cancel.", "At In and Ga, a coarser mesh of k-points may change the gradient by up to a quarter, or by 0.04 × 10²¹ V/m² where it is small.", "We haven't compared a gradient at Pt1 and Pt2 with measurement, so the known error doesn't cover it.", "Where the asymmetry is near 1, Vzz's sign and axis say little."]}, "run_times": {"this_property": ["r²SCAN single point with electric field gradients (9 atoms, 3,168 k-points): 1.7 min on 4 vCPUs (Intel Xeon).", "r²SCAN single point with electric field gradients on a coarser k-mesh as a check (9 atoms, 1,377 k-points): 73 s on 4 vCPUs (Intel Xeon).", "r²SCAN single point (9 atoms, 637 k-points): 41 s on 4 vCPUs (Intel Xeon).", "Together these used 14 vCPU-minutes."]}}